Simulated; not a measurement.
{"formula": "Nb3C2P", "space_group": "P6_3/mmc", "property": "plasma frequency and Fermi velocity", "method": {"name": "r²SCAN", "program": "The DFT code and BoltzTraP2 26.3.1", "known_error": "In our tests on 28 metals, its plasma frequencies missed the measured ones by 13% in the median and were mostly too high, most of all in the magnets Fe and FeSn, at 1.7 and 2.6 times the measured."}, "notes": ["BoltzTraP2 interpolated the bands from 770 irreducible k-points. The sums over the Fermi surface are at 300 K, without spin–orbit coupling. The plasma frequency is Drude's, unscreened. All electrons are taken to have one mean free path λ, which isn't calculated. Correlations that make electrons heavier are left out."], "values": {"plasma_frequency_eV": 4.24, "rms_fermi_velocity_1e5_m_per_s": 4.17, "resistivity_times_mean_free_path_1e-16_ohm_m2": 12.5, "lowest_plasma_frequency_eV": 3.78, "highest_plasma_frequency_eV": 5.03, "resistivity_times_mean_free_path_along_best_axis_1e-16_ohm_m2": 9.21, "resistivity_times_mean_free_path_along_worst_axis_1e-16_ohm_m2": 15.2}, "structure": {"cell": {"a": 3.222, "c": 17.014}, "sites": [["Nb", "2a", 0, 0, 0], ["Nb", "4f", "1/3", "2/3", 0.1476], ["C", "4f", "1/3", "2/3", 0.5753], ["P", "2b", 0, 0, 0.25]], "relaxed_in": "r²SCAN", "starting_structure": "a calculated one from the Open Quantum Materials Database"}, "ground_state": {"method": "r²SCAN", "program": "dft", "energy_above_hull_meV_per_atom": 55, "magnetic_order": "none"}, "notes_on_the_results": {"notes": ["The plasma frequency is 3.78 eV in the ab plane and 5.03 along c, with a root mean square of 4.24. On their own k-mesh, these sums have 0.50 states per eV and atom at the Fermi level.", "The resistivity times λ is 15.2 × 10⁻¹⁶ Ω m² in the ab plane and 9.21 along c, with a harmonic mean of 12.5."]}, "run_times": {"this_property": ["r²SCAN single point with band energies (12 atoms, 432 k-points, bands at 48 k-points): 11 s on 4 vCPUs (AMD EPYC).", "r²SCAN single point with band energies, 6 runs (12 atoms, 432 k-points): from 6 s (bands at 132 k-points) to 16 s (bands at 770 k-points) on 16 vCPUs (AMD EPYC), summing to 75 s.", "BoltzTraP2, band interpolation and Boltzmann transport, 4 runs (12 atoms, 8 bands): from 5 s (48 irreducible k-points) to 10 s (770 irreducible k-points) on 4 vCPUs (AMD EPYC), summing to 28 s.", "Together these used 23 vCPU-minutes."]}}